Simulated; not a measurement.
{"film": "amorphous InGaZnO₄ of low density (4.75 g/cm³)", "defect": "an oxygen vacancy", "method": "Plane-wave PAW DFT in VASP 6.6.1, with the potentials In_d, Ga_d_GW, Zn, O and H, at 450 eV, in a periodic amorphous cell of about 72 metal atoms, made self-consistent at the one k-point (¼, ¼, ¼). Each run begins with a rough one in PBEsol, which in a charged cell gives a BRMIX warning, as it starts from neutral atoms. Every run is a single point at a structure that r²SCAN relaxed in our DFT code, in a cell that a learned potential had quenched. A defect's structure is a minimum from a search about one site. It needn't be the lowest there, nor its charge the stable one. The cell has one defect for about 100 O, and a uniform background cancels any charge. Its O are matched to the perfect film's by the least movement, which also names any vacant site, and a distance from the defect is from the nearest of that site and its H. r²SCAN and LAK are meta-GGAs, and HSE06 is a screened hybrid. A shift is a core electron's binding energy, as XPS sees it, less its element's mean in the perfect cell. An initial-state shift has no hole, and is that of the depth of r²SCAN's 1s level, for the metals too. A shift with the hole comes from the cost in total energy of taking an electron from one atom's O 1s, In 3d, Ga 2p or Zn 2p shell and out of the cell, while the valence electrons relax, without spin, and the atoms and the other core electrons are held. That cost less the 1s level's depth is set against its mean over eight O, or two atoms of that metal, drawn at random from the perfect cell, and the difference is added to the initial-state shift. A defect's cell is aligned with the perfect one on the levels of the half of the atoms that lie furthest from the defect. The atoms described are any hydroxyl's O, the nearest metal to any H on metal and, where electrons are trapped, the nearby metal or pair of metals whose spheres gain most s electrons in r²SCAN. Beside an H, those must also match the metals that hold the electrons in our DFT code. If that leaves no O or no metal, the most changed one is added, which is that within 4 Å whose 1s level the defect moves most, up or down. In, Ga and Zn count as bonded to O within 2.65, 2.35 and 2.5 Å, and to H within 2.45, 2.2 and 2.25, and H to O within 1.3.", "film's_making": "The film is modelled by 8 cubic, periodic and stoichiometric cells of 168 atoms, with no surface and no hydrogen of their own. A learned potential cooled each from a melt, at 10 K/ps from 1,900 to 700 K, in a swollen box that it then released, which left it less dense, with wider voids. r²SCAN relaxed the cells to zero pressure, though a cube keeps a shear stress of about 1 GPa, and aged them: it put a vacancy (neutral, and +2) or a proton at each O, or a hydride beside each metal atom, relaxed, undid that and relaxed again, and kept any form that was over 0.04 eV lower with no O–O or metal–metal bond. A wider search can still find lower ones. A sputtered or ALD film isn't made so, and its structure may differ.", "known_errors": "An initial-state shift can have the wrong sign beside a defect: in our first 450 or so defects, r²SCAN's hole added 0.4 to 1.0 eV at a hydroxyl, and took 0.3 to 1.0 eV from a metal with trapped electrons, 0.2 ± 0.1 from a hydride's metal and 0.1 ± 0.2 from an O beside a vacancy. Beside a charged defect that was alone, with no free carriers, the shifts would be roughly 0.2 eV higher for each positive charge and lower for each negative one, which can be 100% of them, and that isn't added. The few drawn atoms leave the zero of the shifts with a hole unsure by about 0.04 eV, or 8% of a shift of 0.5 eV. In five defects' cells, a cutoff of 600 eV or four k-points moved r²SCAN's shifts by at most 0.01 eV, or 2% of their mean size. Between gases, such shifts were within about 5% of those of PySCF with all electrons, though each metal had only two or three gases. No larger cell was tried, and no second code has repeated a film.", "lab_check": "Against hydroxyls' measured O 1s shifts in eight crystalline hydroxides and oxyhydroxides, r²SCAN's were 14% (0.16 eV) off on average, mostly too small, which passes our bar of 25%. LAK's and HSE06's were 12% off. In amorphous InGaZnO₄, ZnGa₂O₄ and ZnAl₂O₄, seven separations of O 1s from a metal's line, less the same in that metal's own oxide, were 92% (0.23 eV) off in r²SCAN, which misses that bar, though the sources themselves scatter by 0.1 to 0.3 eV. The shifts of metal–metal bonds in GaSe and InSe had the right sign and were 33% too small, but are too few for a test. No shift at a vacancy or a hydride was checked.", "series": "XPS shifts: oxygen vacancies in amorphous InGaZnO₄ of low density (4.75 g/cm³)", "cell": {"name": "cell 4, site 149", "atoms_with_no_defect": "In24 Ga24 Zn24 O96", "side_Å": 13.71, "film's_density_g/cm³": 4.75}, "charge": "+2", "metals_about_the_vacant_site_in_the_perfect_film": "InGaZn", "atoms_within_4_Å_of_the_defect_or_described_below,_by_their_numbers_in_this_cell,_xyz_in_Å": "the vacant site: 0.00 0.00 0.00; Zn 61: -1.06 1.03 0.76; O 142: -1.04 0.78 -1.12; In 17: 1.69 -0.80 1.33; Ga 35: -0.69 -0.70 -2.08; O 114: 0.28 0.56 2.26; O 152: 0.36 -2.51 1.02; O 111: 1.07 -1.11 -2.26; O 133: -2.33 -0.13 1.88; Ga 41: 2.74 -0.72 -1.64; O 107: -1.90 -2.08 -1.67; O 104: 2.85 -1.88 -0.14; O 143: -1.40 2.53 1.98; Zn 57: -1.03 -3.36 -0.25; Ga 44: -1.19 0.02 3.34; Zn 70: -1.59 2.20 -2.43; O 126: 3.50 0.86 -1.02; O 119: 3.14 0.55 1.98", "about_this_form": ["A wider search in r²SCAN has since found a lower form at this site and charge."], "atoms": [{"line": "O 1s of atom 142", "is": "the most changed O within 4 Å", "neighbours_(and_how_many_O_each_metal_has)": "Ga at 1.80 Å (4 O), Zn at 1.90 Å (4 O), Zn at 2.01 Å (4 O)", "from_the_defect_Å": 1.72, "in_the_perfect_film": "Ga at 1.79 Å (4 O), Zn at 1.90 Å (4 O), Zn at 1.92 Å (4 O)", "moved_from_there_Å": 1.64, "initial-state_shift_in_r²SCAN_eV": 0.66, "of_which_the_change_from_the_perfect_film_eV": 0.92, "shift_with_the_hole_eV": {"r²SCAN": 0.68, "LAK": 0.72, "HSE06": 0.7}}, {"line": "Zn 2p of atom 70", "is": "the most changed metal within 4 Å", "neighbours": "O at 1.89, 1.95, 2.00 and 2.01 Å; nearest metal Zn at 2.97 Å", "from_the_defect_Å": 3.65, "in_the_perfect_film": "O at 1.90, 1.91, 1.97 and 1.98 Å; nearest metal Zn at 2.91 Å", "moved_from_there_Å": 0.63, "initial-state_shift_in_r²SCAN_eV": -0.04, "of_which_the_change_from_the_perfect_film_eV": 0.57, "shift_with_the_hole_eV": {"r²SCAN": -0.08, "LAK": -0.06, "HSE06": -0.08}}], "other_atoms_within_4_Å": {"columns": "the atom (and its neighbours), its distance from the defect in Å, its initial-state shift in r²SCAN, and the change in that from the perfect film, in eV", "rows": ["Zn 61 (4 O) 1.66 0.73 0.30", "In 17 (5 O) 2.29 0.80 0.27", "Ga 35 (4 O) 2.30 0.67 0.41", "O 114 (In2GaZn) 2.34 0.56 0.28", "O 152 (In2Zn2) 2.73 0.71 0.38", "O 111 (Ga2Zn) 2.73 0.40 0.20", "O 133 (Ga2Zn) 3.00 0.29 0.03", "Ga 41 (4 O) 3.27 0.53 0.07", "O 107 (In2GaZn) 3.27 1.17 0.23", "O 104 (In2GaZn) 3.42 1.01 0.16", "O 143 (In2Zn) 3.50 -0.07 0.21", "Zn 57 (4 O) 3.52 0.61 0.18", "Ga 44 (4 O) 3.54 0.44 0.23", "O 126 (InGaZn) 3.74 0.26 0.22", "O 119 (In2Zn) 3.76 0.25 0.16"]}, "initial-state_shifts_in_r²SCAN_of_the_cell's_95_O": {"mean_change_from_the_perfect_film_of_the_10_within_4_Å_eV": 0.28, "greatest_eV": {"here": 1.17, "at_the_same_sites_in_the_perfect_film": 0.94}, "number_over_+0.8_eV": {"here": 6, "at_the_same_sites_in_the_perfect_film": 2}}, "rough_addition_to_the_shifts_beside_the_defect_if_it_were_alone,_with_no_background_or_free_carriers,_as_a_point_charge_in_the_film's_calculated_static_permittivity_eV": 0.61, "mean_seconds_for_one_hole_on_16_vCPUs,_with_the_last_two_starting_from_r²SCAN's_orbitals": {"the start in PBEsol": 219, "r²SCAN": 328, "LAK": 323, "HSE06": 2012}, "run_times": ["r²SCAN ground state, with core levels and field gradients, in VASP, 2 runs (167 to 168 atoms): 566 to 1,034 s each on 16 vCPUs (Intel Xeon).", "single points with a core hole in r²SCAN, then LAK, then HSE06, in VASP, 2 runs (167 atoms): 2,879 to 2,887 s each on 16 vCPUs (AMD EPYC).", "LAK ground state, with core levels and field gradients, in VASP (167 atoms): 1,160 s on 16 vCPUs (Intel Xeon).", "HSE06 ground state, with core levels and field gradients, in VASP (167 atoms): 3,231 s on 16 vCPUs (AMD EPYC)."]}